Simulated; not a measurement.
{"formula": "C32H37BrO5", "space_group": "P1", "property": "band gap", "method": {"name": "HSE06, without phonons or spin–orbit coupling, but for the values that name the coupling", "program": "dft", "known_error": ""}, "notes": ["Coordinates of k are in the reciprocal axes of the conventional cell."], "values": {"band_gap_eV": 3.82, "gap_type": "indirect", "valence_top_at": "zone-boundary point k = (0, 0.5, −0.5)", "conduction_bottom_at": "zone-boundary point k = (0.5, 0, −0.5)", "least_direct_gap_eV": 3.86, "least_direct_gap_at": "zone-boundary point k = (0.5, 0, −0.5)", "band_gap_with_spin_orbit_eV": 3.82}, "structure": {"cell": {"a": 5.858, "b": 9.603, "c": 12.104, "alpha": 90.29, "beta": 92.13, "gamma": 99.67}, "sites": [["C", "1a", 0, 0, 0], ["C", "1a", -0.0035, 0.4395, 0.2898], ["C", "1a", 0.0624, 0.3604, 0.3773], ["C", "1a", 0.0905, 0.3736, 0.8176], ["C", "1a", 0.1274, 0.4523, 0.1961], ["C", "1a", 0.2365, 0.9736, 0.0363], ["C", "1a", 0.2577, 0.296, 0.3748], ["C", "1a", 0.3229, 0.3875, 0.1909], ["C", "1a", 0.3276, 0.4614, 0.8041], ["C", "1a", 0.3532, 0.9086, 0.9456], ["C", "1a", 0.3693, 0.7715, 0.9424], ["C", "1a", 0.3879, 0.3105, 0.281], ["C", "1a", 0.439, 0.4169, 0.7004], ["C", "1a", 0.4456, 1.002, 0.8548], ["C", "1a", 0.4657, 0.3955, 0.0916], ["C", "1a", 0.4798, 0.7021, 0.8526], ["C", "1a", 0.4957, 0.4616, 0.9037], ["C", "1a", 0.5672, 0.67, 0.4523], ["C", "1a", 0.5721, 0.9449, 0.7695], ["C", "1a", 0.5939, 0.8065, 0.7704], ["C", "1a", 0.6223, 0.8122, 0.5096], ["C", "1a", 0.6473, 0.6063, 0.8999], ["C", "1a", 0.6706, 0.8514, 0.2969], ["C", "1a", 0.6922, 0.044, 0.6867], ["C", "1a", 0.7238, 0.7651, 0.1977], ["C", "1a", 0.7381, 0.7859, 0.4041], ["C", "1a", 0.7821, 0.0063, 0.2887], ["C", "1a", 0.8033, 0.8265, 0.603], ["C", "1a", 0.8868, 0.9794, 0.6382], ["C", "1a", 0.9257, 0.1219, 0.0124], ["C", "1a", 0.9917, 0.7822, 0.4343], ["C", "1a", 0.9982, 0.7558, 0.5593], ["H", "1a", -0.0189, 0.3863, 0.7446], ["H", "1a", 0.028, 0.982, 0.7005], ["H", "1a", 0.0364, 0.2129, 0.05], ["H", "1a", 0.0605, 0.7017, 0.3879], ["H", "1a", 0.0094, 0.4067, 0.8906], ["H", "1a", 0.0962, 0.8845, 0.4157], ["H", "1a", 0.073, 0.5095, 0.1258], ["H", "1a", 0.1062, 0.2625, 0.826], ["H", "1a", 0.1644, 0.7967, 0.601], ["H", "1a", 0.2227, 0.9011, 0.1065], ["H", "1a", 0.2957, 0.7005, 1.0064], ["H", "1a", 0.3064, 0.2356, 0.4445], ["H", "1a", 0.3431, 0.0733, 0.0639], ["H", "1a", 0.3339, 0.4379, 0.628], ["H", "1a", 0.3996, 0.6449, 0.4095], ["H", "1a", 0.4475, 0.3043, 0.704], ["H", "1a", 0.4818, 0.8468, 0.2969], ["H", "1a", 0.4903, 0.8789, 0.5097], ["H", "1a", 0.5401, 0.2607, 0.2758], ["H", "1a", 0.5689, 0.0679, 0.6218], ["H", "1a", 0.591, 0.3738, 0.901], ["H", "1a", 0.6128, 0.4772, 0.6924], ["H", "1a", 0.6263, 0.5806, 0.4914], ["H", "1a", 0.6313, 0.6564, 0.2013], ["H", "1a", 0.6733, 0.8118, 0.1205], ["H", "1a", 0.7213, 0.6417, 0.9813], ["H", "1a", 0.7132, 0.0553, 0.2164], ["H", "1a", 0.7514, 0.0654, 0.3627], ["H", "1a", 0.7596, 0.1448, 0.7279], ["H", "1a", 0.7891, 0.6039, 0.8445], ["H", "1a", 0.7533, 0.1374, 0.9863], ["H", "1a", 0.843, 0.4879, 0.2937], ["H", "1a", 0.9096, 0.7617, 0.196], ["H", "1a", 0.8861, 0.9104, 0.9613], ["H", "1a", 0.9576, 0.0386, 0.5668], ["H", "1a", 0.9694, 0.018, 0.2797], ["H", "1a", 0.9614, 0.6431, 0.5767], ["O", "1a", 0.2959, 0.6077, 0.7942], ["O", "1a", 0.3662, 0.4506, 0.0044], ["O", "1a", 0.4199, 0.1271, 0.8539], ["O", "1a", 0.6516, 0.3559, 0.0899], ["O", "1a", 0.7136, 0.7452, 0.6984], ["Br", "1a", 0.8758, 0.336, 0.5031]], "relaxed_in": "r²SCAN+rVV10", "starting_structure": "a measured one from the Crystallography Open Database"}, "ground_state": {"method": "r²SCAN+rVV10", "program": "dft", "energy_above_hull_meV_per_atom": 179, "band_gap_eV": 2.93, "magnetic_order": "none"}, "notes_on_the_results": {"notes": ["Spin–orbit coupling doesn't change the gap in r²SCAN on this structure, and so is taken not to change HSE06's."]}, "run_times": {"this_property": ["HSE06 single point with band energies (75 atoms, 16 k-points, bands at 5 k-points): 64 s on 32 vCPUs (Intel Xeon).", "r²SCAN single point, 2 runs (75 atoms): 18 s (16 k-points) and 58 s (60 k-points) on 16 vCPUs (Intel Xeon).", "r²SCAN single point with band energies, 3 runs (75 atoms, 16 k-points): from 38 s (bands at 46 k-points) to 56 s (bands at 90 k-points) on 16 vCPUs, summing to 2.4 min.", "r²SCAN+SOC single point with band energies (75 atoms, 16 k-points, with a search for the band edges over many further k-points): 4.7 min on 16 vCPUs (Intel Xeon).", "Together these used 2.8 vCPU-hours.", "Of these, the runs added for a study of the band edges with spin–orbit coupling (methods run: r²SCAN, r²SCAN+SOC) used 2.2 vCPU-hours.", "A calculation may also rest on runs that weren't added for it."]}}